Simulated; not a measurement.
{"property": "core-level binding energies and their shifts (XPS)", "surface": "hydroxylated α-Al₂O₃(0001), with 15.3 bridging OH per nm²", "species": "What this step leaves on the surface.", "step": "First ligand exchange, on hydroxylated α-Al₂O₃(0001), with 15.3 bridging OH per nm²: MgCp₂ binds at O–H and loses Cp as CpH", "equation": "O–H* + MgCp₂ → O–Mg(C₅H₅)* + CpH", "notation": "A star marks what is bound to the surface. Cp is cyclopentadienyl.", "molecules": ["MgCp₂, bis(cyclopentadienyl)magnesium", "CpH, cyclopentadiene"], "structure_from": "r²SCAN+rVV10 in our DFT code relaxed it, after a search with a learned potential. In that functional the step's energy is -1.28 eV, where a negative one is downhill. That doesn't show that the step occurs, and the product may have lower forms.", "series": ["Core levels after a step on several surfaces: MgCp₂ binds at X–H and loses Cp as CpH, changing the surface", "Core levels after a step on hydroxylated α-Al₂O₃(0001), with 15.3 bridging OH per nm²: M(C₅H₅)₂ binds at O–H and loses Cp as CpH, changing the central atom M", "Core levels after a step on hydroxylated α-Al₂O₃(0001), with 15.3 bridging OH per nm²: MgL₂ binds at O–H and loses L as HL, changing the ligand L", "Core levels after a step on hydroxylated α-Al₂O₃(0001), with 15.3 bridging OH per nm²: MgCp₂ loses one Cp after another, the first as it arrives from the gas, changing the number of ligands already lost"], "slab": "The slab was cut from the bulk crystal, with 4 Al–O₃–Al layers, of which the lowest is held. Each outer Al was replaced by three H. Its back is bare and relaxed. Here its cell has 49 Al, 84 O, 25 H, Mg and 5 C in all, on 1.37 nm², which makes 0.73 of the added species per nm².", "definition": "A binding energy is the energy that takes one electron out of that atom's core shell, with the other electrons relaxed and the nuclei held, as in the main line of an X-ray photoelectron spectrum (XPS). It counts from the clean face's vacuum level, with the substrate's own lines held where they are on the clean face, as spectra are aligned in practice. A measured spectrum counts from the sample's Fermi level, and so lies several eV lower, so it's the distances between the lines here, the substrate's included, that compare with one. A shift is this line less the other, so that a positive one is a higher binding energy. Its initial-state part is the change in the depth of the shell's Kohn–Sham level without a hole, and its final-state part is the rest, which is negative where the hole is better screened. Satellites, multiplets and vibrations are left out.", "method": "Plane-wave PAW DFT in VASP 6.6.1, in r²SCAN, HSE06 and PBEsol, all on that one structure, with a cutoff of 450 eV, real-space projectors, Gaussian smearing of 0.05 eV, the Γ point, and the Coulomb kernel cut off across the vacuum. The PAW files are Al_GW, O, H, Mg_GW and C. Each energy is the difference of two self-consistent total energies, with and without the hole (ΔSCF). The hole is spherical and has no spin, and the rest of the core is frozen. The runs have no spin. The electron leaves the slab. Our own classical correction turns the thin slab, with a hole in every cell, into a thick solid with one hole. It treats the hole as a charge in a layered dielectric (after Komsa and Pasquarello, Phys. Rev. Lett. 110, 095505, 2013), whose permittivity is the slab's own answer to a field in r²SCAN. With a hole the bands' fillings are held, with few or no empty bands, so VASP's warnings of too few bands and of their order are expected. The energy is minimised until a step gains under 3 meV, or for at most 16 steps (twice, if those still gain over 30), in PBEsol from the ground state's orbitals, and then in each other functional from the last one's. That aims at the state which grows out of the ground state, though where the hole pulls an empty level down, electrons can drift into it. Charges are Bader's, from critic2, and count the hole's own. They're only a rough guide to a shift, since a hole makes its atom's basin swell, and the border between two atoms of one element moves easily. So a species' gain of Bader electrons overstates what the hole draws from the slab, most of all where its atom is bonded to the surface. A bond here is a distance within about 0.4 Å of the sum of two covalent radii.", "scale": "The calculation gives only differences, so each functional is made to match one measured line of each element, which no shift depends on: Mg 2p3/2 at 49.5 eV from the Fermi level in magnesium (as given by the X-Ray Data Booklet), with HSE06 made to match r²SCAN on MgCp2 gas instead; C 1s at 290.84 eV in CH4 gas (as given by Wang and Chong, 2025); O 1s at 539.9 eV in H2O gas (as given by Ozaki et al., 2016); Al 2p3/2 at 72.7 eV from the Fermi level in aluminium (as given by Preobrajenski et al., 2021), with HSE06 made to match r²SCAN on AlCl3 gas instead. ", "known_errors": "Our lab check was on OH, water and small molecules on oxides, half of them on TiO₂. r²SCAN missed 14 measured shifts between two lines of one element in one sample by 0.30 eV on average, or 11% of their mean size (HSE06 by 0.31 eV and PBEsol by 0.29 eV), and by 1.1 at most, and had the right sign in 14 of the 14 of 0.2 eV or more. It missed 4 distances between lines of unlike elements by 0.34 eV on average, or 0.16% (HSE06 by 0.26 eV and PBEsol by 0.53 eV), and by 0.5 at most. That met our own marks. It had no case like this one, with such a species on this sort of substrate, so these values' errors may be larger. The scale of Mg and Al is set in a metallic crystal, and carries over to other materials less well. On such scales r²SCAN's binding energies of gases were off from measurements by -0.1 to +0.1 eV for Sn, -1.2 to -0.3 eV for Ti, -1.1 to -0.3 eV for Cr, +0.3 to +0.4 eV for Fe and +0.2 to +0.9 eV for Co (at most 0.3%), and no other element was tested. A distance between such a line and another element's has that error too, and shifts between like compounds should be surer. On the molecules by which we chose the PAW files, r²SCAN's shifts differed on average from those of all-electron PySCF, whose whole core relaxes, by 0.29 eV for Mg (12%; 4 molecules; 0.07 eV in the final-state part alone), 0.05 eV for C (1%; 10 molecules; 0.03 eV in the final-state part alone), 0.03 eV for O (2%; 8 molecules; 0.05 eV in the final-state part alone) and 0.15 eV for Al (6%; 6 molecules; 0.09 eV in the final-state part alone). In tests on a few insulators and semiconductors, a line moved by 0.03 eV on average and 0.16 at most with the holes twice as far apart, at the same coverage (21 holes, in PBEsol); by 0.03 eV on average and 0.10 at most with a thicker slab (9 holes, in PBEsol); by 0.01 eV on average and 0.08 at most with a finer k-mesh (15 holes, in PBEsol); by 0.03 eV on average and 0.13 at most with a cutoff of 600 eV and exact projectors (9 holes, in r²SCAN). Between our thin slabs of one compound, the distance of the substrate's own lines from each other varies by up to about 0.4 eV (0.7 in SrTiO₃). No shift of a surface species from a free molecule was checked against measurements, and such a one also has the error of the face's vacuum level. The lines are for this coverage, and include the field of the species in the other cells. In three PBEsol tests outside metals, a quarter of the coverage moved a line by 0.14 to 0.37 eV, or 14 to 27% of the species' change to the vacuum level. A line also depends on its structure: bonds 0.02 Å shorter moved one molecule's Hf 4f by 0.22 eV.", "substrate": {"about": "Its own lines are of a hole on one atom near the clean slab's middle, which is only 4 Å under its outermost atoms, moved by their initial-state shifts to the mean of that element's atoms there.", "binding_energy_eV": {"Al 2p3/2": {"r²SCAN": 77.52, "HSE06": 77.42, "PBEsol": 77.28}, "O 1s": {"r²SCAN": 534.24, "HSE06": 534.16, "PBEsol": 534.34}}, "standard_deviation_of_those_atoms'_levels_in_r²SCAN_eV": {"Al": 0.13, "O": 0.04}, "electronic_permittivity_in_the_slab's_middle_in_r²SCAN": 3.1, "change_of_the_vacuum_level_from_the_clean_face's_in_r²SCAN_eV": 0.78}, "lines": [{"line": "Mg 2p3/2", "atom": "Mg1", "which_is": "Mg in C5H5Mg, bonded to 5 C, and to 3 O of the surface", "atoms_like_it_with_itself": 1, "bond_lengths_ang": {"C": [2.43, 2.43, 2.44, 2.45, 2.45], "surface O": [1.88, 2.02, 2.03]}, "height_over_the_clean_face's_outermost_heavy_atom_ang": 1.0, "binding_energy_eV": {"r²SCAN": 53.82, "HSE06": 53.89, "PBEsol": 53.66}, "shifts": [{"from": "free MgCp2's Mg bonded to 10 C", "eV": {"r²SCAN": -2.84, "HSE06": -2.77, "PBEsol": -2.84}, "initial-state_part_in_r²SCAN_eV": -2.27, "final-state_part_in_r²SCAN_eV": -0.57}], "in_r²SCAN": {"bader_charge_without_and_with_the_hole_e": [1.67, 2.27], "species'_gain_of_bader_electrons_with_the_hole": 0.21, "correction_for_the_hole's_images_already_included_eV": 2.4}}, {"line": "C 1s", "atom": "C2", "which_is": "C in C5H5Mg, bonded to H, 2 C and Mg", "atoms_like_it_with_itself": 5, "bond_lengths_ang": {"H": [1.08], "C": [1.41, 1.41], "Mg": [2.45]}, "height_over_the_clean_face's_outermost_heavy_atom_ang": 3.2, "binding_energy_eV": {"r²SCAN": 288.16, "HSE06": 288.19, "PBEsol": 288.25}, "shifts": [{"from": "free MgCp2's C bonded to H, 2 C and Mg", "eV": {"r²SCAN": -1.82, "HSE06": -1.82, "PBEsol": -1.83}, "initial-state_part_in_r²SCAN_eV": -1.05, "final-state_part_in_r²SCAN_eV": -0.77}], "in_r²SCAN": {"bader_charge_without_and_with_the_hole_e": [-0.14, -1.26], "species'_gain_of_bader_electrons_with_the_hole": 0.09, "correction_for_the_hole's_images_already_included_eV": 2.62}}, {"line": "O 1s", "atom": "O3", "which_is": "surface O bonded to H and 2 Al, and to Mg of the species", "atoms_like_it_with_itself": 2, "bond_lengths_ang": {"H": [0.97], "Al": [1.86, 2.02], "species Mg": [2.02]}, "height_over_the_clean_face's_outermost_heavy_atom_ang": 0.1, "binding_energy_eV": {"r²SCAN": 536.36, "HSE06": 536.28, "PBEsol": 536.32}, "shifts": [{"from": "the substrate's own line", "eV": {"r²SCAN": 2.12, "HSE06": 2.13, "PBEsol": 1.98}, "initial-state_part_in_r²SCAN_eV": 1.37, "final-state_part_in_r²SCAN_eV": 0.75}], "in_r²SCAN": {"bader_charge_without_and_with_the_hole_e": [-1.51, -0.93], "correction_for_the_hole's_images_already_included_eV": 2.25}}, {"line": "O 1s", "atom": "O4", "which_is": "surface O bonded to 2 Al, and to Mg of the species", "atoms_like_it_with_itself": 1, "bond_lengths_ang": {"Al": [1.75, 1.82], "species Mg": [1.88]}, "height_over_the_clean_face's_outermost_heavy_atom_ang": 0.0, "binding_energy_eV": {"r²SCAN": 533.03, "HSE06": 532.94, "PBEsol": 533.19}, "shifts": [{"from": "the substrate's own line", "eV": {"r²SCAN": -1.21, "HSE06": -1.21, "PBEsol": -1.15}, "initial-state_part_in_r²SCAN_eV": -1.54, "final-state_part_in_r²SCAN_eV": 0.33}], "in_r²SCAN": {"bader_charge_without_and_with_the_hole_e": [-1.63, -0.91], "correction_for_the_hole's_images_already_included_eV": 2.23}}], "agreement_of_the_functionals": {"shifts_whose_sign_they_agree_on": 4, "shifts_whose_sign_they_disagree_on": 0, "their_mean_span": "0.07 eV, or 4% of the shifts' mean size"}, "clean_face's_top_atoms'_binding_energies_in_r²SCAN_eV": ["O bonded to H and 2 Al, 0.0 Å deep: 535.89", "O bonded to 4 Al, 2.2 Å deep: 534.48"], "structure": {"about": "In Å, with z along the outward normal. The atoms with lines are numbered, and the rest of the species and the slab's nearest atoms follow.", "cell_ang": [[12.576, 0.0, 0.0], [-6.288, 10.891, 0.0], [0.0, 0.0, 20.0]], "atoms": ["Mg1 0.00 0.00 0.00", "C2 -0.72 -0.92 2.15", "O3 1.72 -0.50 -0.94", "O4 -1.24 -0.97 -1.03", "C 0.69 -0.97 2.12", "C 1.17 0.36 2.10", "C 0.06 1.23 2.11", "C -1.11 0.44 2.14", "H -1.39 -1.77 2.17", "H 1.29 -1.87 2.17", "H 2.21 0.66 2.09", "H 0.10 2.31 2.15", "H -2.13 0.81 2.20", "H 2.28 -0.89 -0.25", "Al -0.83 -2.45 -1.87", "Al -2.56 -0.46 -2.19", "Al 2.81 0.64 -1.92", "Al 1.90 -2.01 -2.27", "O -0.20 1.78 -0.95", "H -0.18 2.41 -0.21", "H -2.59 0.85 -0.14", "H -3.53 -1.26 -0.15", "H 0.94 -2.78 -0.14", "O 3.28 -2.51 -1.02", "O -2.18 -2.03 -3.18", "O -3.79 -1.43 -1.05", "O -2.87 1.07 -1.03", "O 3.08 -0.82 -3.16", "O 0.74 -2.94 -1.07", "O 4.33 0.16 -1.06", "O 1.40 1.08 -3.12", "O 0.34 -1.54 -3.17", "O -1.41 0.75 -3.15", "O 2.39 2.15 -1.02", "H 4.07 -1.92 -1.01", "O -1.94 -3.64 -1.02", "H 4.50 0.42 -0.15"]}, "run_times": ["the ground state of a slab in VASP, in PBEsol and then r²SCAN and then HSE06, with its answer to a field (164 atoms): 1,925 s on 16 vCPUs (AMD EPYC).", "a core hole of a slab in VASP, in PBEsol and then r²SCAN and then HSE06, 4 runs (164 atoms): 658 to 1,135 s each on 16 vCPUs (AMD EPYC, Intel Xeon)."]}